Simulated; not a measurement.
{"material": "amorphous Hf₀.₈Al₀.₂O₁.₃₈N₀.₃₅ on 4H-SiC", "family": "amorphous insulators on GaN and silicon carbide", "design": {"channel": "4H-SiC", "host": "Hf", "guest": "Al", "share": 0.2, "nitrogen": 0.2}, "what": "one cell of amorphous Hf₀.₈Al₀.₂O₁.₃₈N₀.₃₅", "formula": "Al8Hf32N14O55", "method": "Quenched from the melt with the learned potential PET-MAD, which also gave the vibrations, and relaxed with its cell in r²SCAN (our DFT code). The gap with vibrations is from one snapshot, so its difference from the gap at rest is noisy. A gap is at Γ. It passes over one filled level for every 20 anions, and up to as many empty ones that are spread over fewer than ten atoms. The optical permittivity is from r²SCAN in VASP.", "check_against_measurements": {"summary": "Barriers for holes were compared with 18 photoemission values from three groups, mostly of simple oxides on GaN. A change of insulator within one group's values was 0.63 eV off, against 1.03 eV for predicting no change, but among the metal oxides alone it was hardly better than predicting no change. Barriers for electrons failed the same check (1.6 eV off, no better than no change), and oxynitrides, the interface's own dipole and the other properties are unchecked.", "properties": {"barrier for holes": {"bar": "missed, with an error in a change of 0.63 eV, where 0.5 was allowed and predicting no change gives 1.03", "least_change_taken_as_resolved": "0.65 eV"}}, "failed": {"barrier for electrons": "an error in a change of 1.63 eV, against a bar of 0.50 and 1.60 for predicting no change"}}, "known_limit": "Against 12 measured cases on GaN and SiC, ten of this method's conduction edges were within about 0.8 eV, as often high as low. MgO's was about 3 eV too low, and that of an oxide of Al and Ti 1.5 eV too high. So a change in the barrier for electrons between insulators was no better than predicting none.", "caveats": ["By our own rule, a cell is partly crystallised if its cations' strongest Bragg peak is over half a perfect crystal's. Glassy ones have 0.15 to 0.4 of it, and some lie between.", "The hybrid's gaps of these glasses can miss those of real films by about 2 eV either way. Silica's is 9.9 eV against a measured 8.9 (Afanas'ev and Stesmans, 2000), and MgO's barriers on GaN are 2.3 eV for holes and 0.1 for electrons, against a measured 1.2 and 2.8 (Supardan and colleagues, 2019)."], "quench_ps": 13.8, "partly_crystallised": false, "density_g_cm3": 8.612, "optical_permittivity_zz": 4.606, "gap_ev": {"r2scan": 3.75, "hse06": 4.64, "dielectric_dependent_pbe0": 5.117, "dielectric_dependent_pbe0_with_vibrations": 5.189}, "cations": {"Al": {"anions_around": 4.375, "median_bond_angstrom": 1.812}, "Hf": {"anions_around": 6.344, "median_bond_angstrom": 2.125}}, "largest_force_left_ev_angstrom": 0.063, "structure_from_learned_potential": {"lattice_angstrom": [[11.1, 0.0, 0.0], [0.0, 11.1, 0.0], [0.0, 0.0, 11.1]], "sites_fractional": [["Al", 0.2475, 0.1602, 0.5367], ["O", 0.3175, 0.1349, 0.9423], ["O", 0.8014, 0.0788, 0.7617], ["Hf", 0.6502, 0.3531, 0.9849], ["Hf", 0.4954, 0.0636, 0.9788], ["O", 0.5744, 0.7557, 0.0233], ["N", 0.49, 0.5489, 0.2742], ["Hf", 0.4813, 0.7869, 0.8821], ["Hf", 0.0878, 0.8546, 0.1697], ["O", 0.4753, 0.8494, 0.5858], ["O", 0.3478, 0.3652, 0.8625], ["O", 0.1254, 0.5548, 0.8832], ["N", 0.5648, 0.2165, 0.8924], ["Hf", 0.0198, 0.3225, 0.5998], ["N", 0.2189, 0.8871, 0.3114], ["Hf", 0.2283, 0.6583, 0.9963], ["O", 0.7549, 0.5899, 0.5901], ["Hf", 0.485, 0.2957, 0.7413], ["O", 0.3593, 0.6899, 0.1237], ["O", 0.221, 0.2328, 0.1781], ["N", 0.332, 0.6742, 0.8438], ["O", 0.5396, 0.3617, 0.4598], ["N", 0.351, 0.1778, 0.6803], ["Hf", 0.1958, 0.2026, 0.7996], ["Hf", 0.6786, 0.2335, 0.4781], ["O", 0.6852, 0.5329, 0.9657], ["Hf", 0.1761, 0.7861, 0.7298], ["O", 0.2929, 0.6459, 0.4101], ["N", 0.1605, 0.8231, 0.5507], ["O", 0.863, 0.6572, 0.8856], ["N", 0.8813, 0.5427, 0.2577], ["Hf", 0.5285, 0.7193, 0.1948], ["Hf", 0.7786, 0.2607, 0.7583], ["Hf", 0.0033, 0.4082, 0.8908], ["Hf", 0.0473, 0.165, 0.0796], ["Al", 0.9261, 0.8011, 0.9174], ["Al", 0.7808, 0.9427, 0.519], ["O", 0.4399, 0.0778, 0.1666], ["O", 0.7061, 0.6823, 0.2057], ["O", 0.7395, 0.8055, 0.4435], ["O", 0.9721, 0.3475, 0.4152], ["Al", 0.7072, 0.9552, 0.7952], ["O", 0.593, 0.1981, 0.3096], ["O", 0.4048, 0.4512, 0.6518], ["Hf", 0.5974, 0.0198, 0.2617], ["Al", 0.0321, 0.5454, 0.1916], ["O", 0.1427, 0.8186, 0.9679], ["O", 0.3763, 0.9088, 0.9821], ["O", 0.907, 0.0632, 0.0648], ["Al", 0.2287, 0.9725, 0.9547], ["Hf", 0.36, 0.8366, 0.4316], ["O", 0.6131, 0.204, 0.6442], ["Hf", 0.566, 0.378, 0.2636], ["O", 0.7238, 0.8845, 0.655], ["N", 0.1231, 0.2861, 0.9609], ["Hf", 0.2726, 0.5093, 0.7663], ["O", 0.1299, 0.6713, 0.1659], ["O", 0.6463, 0.0303, 0.0757], ["O", 0.0159, 0.5118, 0.557], ["O", 0.697, 0.0529, 0.4439], ["Hf", 0.7444, 0.562, 0.7804], ["Hf", 0.0906, 0.966, 0.4484], ["O", 0.5121, 0.6379, 0.4981], ["O", 0.9851, 0.2892, 0.2002], ["N", 0.1679, 0.1258, 0.3821], ["O", 0.1283, 0.5021, 0.3121], ["O", 0.9664, 0.5028, 0.0489], ["Hf", 0.3031, 0.5544, 0.2412], ["Hf", 0.1204, 0.647, 0.483], ["N", 0.1104, 0.1235, 0.6273], ["O", 0.821, 0.3127, 0.9346], ["O", 0.9523, 0.6876, 0.4235], ["O", 0.9305, 0.9789, 0.55], ["O", 0.4869, 0.3426, 0.0989], ["Hf", 0.1428, 0.3107, 0.3365], ["O", 0.7948, 0.8976, 0.9163], ["Hf", 0.8131, 0.6114, 0.0715], ["Al", 0.7942, 0.9547, 0.0731], ["O", 0.3289, 0.3917, 0.3314], ["Hf", 0.8678, 0.5186, 0.4542], ["N", 0.4924, 0.8661, 0.3061], ["Hf", 0.2756, 0.0538, 0.2432], ["O", 0.1383, 0.3764, 0.7374], ["O", 0.6457, 0.4055, 0.7777], ["N", 0.544, 0.9598, 0.8199], ["O", 0.2544, 0.4797, 0.0803], ["Hf", 0.9827, 0.0385, 0.7276], ["O", 0.7535, 0.9257, 0.2307], ["O", 0.7199, 0.3664, 0.1548], ["Hf", 0.4214, 0.4914, 0.4744], ["O", 0.289, 0.9226, 0.7629], ["O", 0.1087, 0.0515, 0.8687], ["O", 0.6086, 0.6913, 0.7619], ["N", 0.1604, 0.0131, 0.1069], ["Hf", 0.4223, 0.001, 0.6754], ["O", 0.0064, 0.8484, 0.7796], ["N", 0.9095, 0.7845, 0.0944], ["Al", 0.8542, 0.3712, 0.2494], ["O", 0.1964, 0.6193, 0.6463], ["O", 0.7471, 0.3815, 0.3751], ["Hf", 0.8406, 0.7745, 0.2928], ["O", 0.8301, 0.275, 0.58], ["O", 0.1929, 0.3197, 0.514], ["O", 0.97, 0.2292, 0.7685], ["Hf", 0.3095, 0.3108, 0.0372], ["O", 0.343, 0.0178, 0.4998], ["O", 0.9805, 0.9019, 0.3118], ["Hf", 0.629, 0.7354, 0.5824], ["O", 0.8838, 0.4384, 0.7475]]}, "structure_after_r2scan": {"lattice_angstrom": [[10.832, 0.143, -0.027], [0.143, 10.829, -0.072], [-0.027, -0.072, 11.515]], "sites_fractional": [["Al", 0.2608, 0.1652, 0.5422], ["O", 0.3309, 0.1433, 0.9462], ["O", 0.8077, 0.066, 0.7444], ["Hf", 0.654, 0.3482, 0.0032], ["Hf", 0.5185, 0.07, 0.9716], ["O", 0.5908, 0.7453, 0.0123], ["N", 0.4745, 0.5806, 0.2869], ["Hf", 0.4842, 0.7894, 0.8666], ["Hf", 0.0601, 0.8651, 0.1591], ["O", 0.5289, 0.8925, 0.5474], ["O", 0.3429, 0.3641, 0.867], ["O", 0.1207, 0.5421, 0.9087], ["N", 0.5825, 0.226, 0.8826], ["Hf", 0.0096, 0.3212, 0.6179], ["N", 0.2165, 0.8752, 0.323], ["Hf", 0.2234, 0.6647, 0.0027], ["O", 0.7458, 0.5803, 0.582], ["Hf", 0.4811, 0.3074, 0.7449], ["O", 0.3473, 0.7145, 0.1298], ["O", 0.2207, 0.228, 0.1801], ["N", 0.3244, 0.6806, 0.856], ["O", 0.5368, 0.3831, 0.4652], ["N", 0.3541, 0.1771, 0.6927], ["Hf", 0.1999, 0.2028, 0.8001], ["Hf", 0.6737, 0.2364, 0.482], ["O", 0.6714, 0.5128, 0.9345], ["Hf", 0.2004, 0.8164, 0.7424], ["O", 0.2357, 0.5957, 0.4196], ["N", 0.1744, 0.8469, 0.5615], ["O", 0.8493, 0.6648, 0.8681], ["N", 0.8873, 0.5459, 0.2842], ["Hf", 0.5186, 0.7384, 0.1944], ["Hf", 0.7741, 0.2491, 0.7691], ["Hf", 0.9922, 0.4021, 0.9072], ["Hf", 0.0514, 0.1682, 0.1064], ["Al", 0.9449, 0.7959, 0.9015], ["Al", 0.7771, 0.9323, 0.5131], ["O", 0.4487, 0.0809, 0.1514], ["O", 0.6939, 0.6614, 0.1995], ["O", 0.7263, 0.7959, 0.4338], ["O", 0.0037, 0.346, 0.4394], ["Al", 0.7306, 0.9352, 0.7885], ["O", 0.5802, 0.2098, 0.3201], ["O", 0.394, 0.4632, 0.6629], ["Hf", 0.598, 0.0317, 0.2574], ["Al", 0.0099, 0.5483, 0.1771], ["O", 0.1011, 0.8058, 0.9644], ["O", 0.3881, 0.9129, 0.9706], ["O", 0.94, 0.0191, 0.0984], ["Al", 0.2503, 0.9995, 0.9663], ["Hf", 0.3664, 0.8485, 0.4527], ["O", 0.5941, 0.1788, 0.6364], ["Hf", 0.5379, 0.3912, 0.2714], ["O", 0.7396, 0.8616, 0.6494], ["N", 0.1147, 0.2708, 0.9713], ["Hf", 0.2593, 0.5155, 0.7797], ["O", 0.115, 0.674, 0.1668], ["O", 0.6699, 0.0562, 0.0748], ["O", 0.0134, 0.5157, 0.5787], ["O", 0.7057, 0.0555, 0.435], ["Hf", 0.7386, 0.5536, 0.762], ["Hf", 0.0901, 0.966, 0.4336], ["O", 0.4487, 0.6729, 0.5175], ["O", 0.9514, 0.2755, 0.2089], ["N", 0.1772, 0.1224, 0.3767], ["O", 0.1265, 0.4577, 0.2405], ["O", 0.9241, 0.5051, 0.05], ["Hf", 0.2848, 0.571, 0.2419], ["Hf", 0.1051, 0.6692, 0.5205], ["N", 0.1141, 0.1469, 0.6205], ["O", 0.8222, 0.2979, 0.9411], ["O", 0.9441, 0.693, 0.4438], ["O", 0.9301, 0.9788, 0.5412], ["O", 0.4854, 0.3364, 0.1015], ["Hf", 0.1624, 0.3119, 0.346], ["O", 0.8149, 0.9035, 0.9179], ["Hf", 0.767, 0.645, 0.0392], ["Al", 0.799, 0.9404, 0.0768], ["O", 0.3449, 0.3936, 0.3105], ["Hf", 0.8763, 0.5103, 0.4615], ["N", 0.4701, 0.8944, 0.3005], ["Hf", 0.294, 0.0297, 0.2467], ["O", 0.1327, 0.3766, 0.7469], ["O", 0.6479, 0.3966, 0.7276], ["N", 0.5698, 0.9623, 0.824], ["O", 0.2824, 0.4947, 0.0746], ["Hf", 0.9908, 0.032, 0.7042], ["O", 0.7273, 0.9011, 0.2182], ["O", 0.7008, 0.3877, 0.1687], ["Hf", 0.3875, 0.4858, 0.4871], ["O", 0.3675, 0.8835, 0.728], ["O", 0.1631, 0.0136, 0.831], ["O", 0.5976, 0.6891, 0.7461], ["N", 0.1781, 0.0035, 0.1076], ["Hf", 0.4733, 0.0228, 0.6645], ["O", 0.0049, 0.8509, 0.7628], ["N", 0.8909, 0.7746, 0.0971], ["Al", 0.8374, 0.384, 0.2507], ["O", 0.1746, 0.6419, 0.6801], ["O", 0.761, 0.3715, 0.3872], ["Hf", 0.8335, 0.7497, 0.2935], ["O", 0.8273, 0.2687, 0.5915], ["O", 0.2582, 0.3299, 0.5028], ["O", 0.9747, 0.2111, 0.7807], ["Hf", 0.306, 0.3139, 0.0456], ["O", 0.356, 0.0308, 0.5094], ["O", 0.9663, 0.8909, 0.3108], ["Hf", 0.619, 0.7288, 0.5712], ["O", 0.8841, 0.4249, 0.7584]]}, "run_times": ["r²SCAN and HSE06 on the channel's crystal in our DFT code (8 atoms): 8 s on 16 vCPUs (Intel Xeon).", "melt, quench and vibrations of the glass with PET-MAD, 6 runs (109 atoms): 2,021 to 3,197 s each on 4 vCPUs (AMD EPYC).", "r²SCAN relaxation of the glass in our DFT code, 6 runs (109 atoms): 165 to 440 s each on 16 vCPUs (AMD EPYC).", "levels of the glass in our DFT code, once with HSE06 and twice with dielectric-dependent PBE0, 6 runs (109 atoms): 573 to 859 s each on 16 vCPUs (AMD EPYC, Intel Xeon).", "melt and quench of the insulator on the channel with PET-MAD, 10 runs (277 atoms): 1,428 to 2,569 s each on 16 vCPUs (AMD EPYC).", "r²SCAN relaxation of the stack in our DFT code, 10 runs (373 atoms): 226 to 657 s each on 16 vCPUs (AMD EPYC, Intel Xeon)."]}